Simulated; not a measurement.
{"formula": "CaTiSiO5", "space_group": "C2/c", "property": "point defect", "of": {"defect": "Li on Ca's site"}, "method": {"name": "r²SCAN supercell at one k-point, searched from several starting structures in PBEsol, corrected for its size, and set against HSE06's band edges", "program": "VASP 6.6.1, with our DFT code for the band edges and the permittivity, and pydefect 0.10.1 for the correction", "known_error": "Twenty-four acceptors' levels were 0.26 eV from measured ones on average, and mostly too deep; formation energies were 0.5 eV off for Schottky and Frenkel pairs, nearly all in halides, and a like calculation of neutral oxygen vacancies was 0.8 eV off."}, "notes": ["Charges from +3 to −1 were calculated, in a supercell of 80 atoms whose images lie 9.9 Å apart. There, at one mean-value k-point, away from Γ, VASP relaxed 17 defect structures with PBEsol, and then, with r²SCAN, the best at each charge that the defect held. A relaxation stops, often at its first step in the second functional, once it is predicted to gain under 4 meV more in the first or 8 meV in the second, and that gain is counted. One that runs out of steps may have up to 50 meV left. The size correction (after Kumagai and Oba) uses a static permittivity of 13 to 191 by axis.", "Only the nearest neighbours are listed, so longer bonds may be left out. In such a compound of Ti, HSE06's gap may be too wide as well as too narrow, and the levels' depths err with it. The edges' error also passes into the formation energies of charged states, and of those with a shallow or localised carrier.", "The remaining notes are on the crystal's structure and ground state.", "A measured crystal that otherwise matches it is reported with a distortion to a lower symmetry, which the calculated one lacks.", "In a wide-gap oxide of Ti, V, Nb, Ta, Mo or W, the gap in r²SCAN is typically 0 to 15% below the measured edge of absorption, by our tests."], "caution": "Some of these results are doubtful; see the notes after them.", "values": {"host_band_gap_eV": 4.69, "stable_charges": null, "transition_levels": [{"charges": "+2/+1", "above_valence_band_eV": null, "below_conduction_band_eV": null}, {"charges": "+1/0", "above_valence_band_eV": null, "below_conduction_band_eV": null}, {"charges": "0/-1", "above_valence_band_eV": 1.14, "below_conduction_band_eV": 3.55}], "formation_energy_with_fermi_level_at_valence_band_top_eV": {"+2": 0.27, "+1": null, "0": 1.94, "-1": 3.08}, "formation_energy_with_fermi_level_in_mid_gap_eV": 0.73, "growth_for_these_energies": {"favours_the_defect": "most", "chemical_potentials_from_elements_at_0_K_eV": {"Li": -3.19, "Ca": -6.44}, "in_equilibrium_with": ["O₂ gas at 1000 K and 1 bar", "solid TiO₂ from the Materials Project", "solid SiO₂ from the Materials Project", "solid Li₂TiSiO₅ from the Materials Project"]}, "unpaired_electrons": {"+2": 1, "+1": 0, "0": 1, "-1": 0}, "capture_of_a_carrier": {"charge_before": 0, "captures": "electron", "zero_phonon_line_eV": 3.55, "relaxation_energy_eV": 1.71, "mean_phonon_energy_meV": 67, "huang_rhys_factor": 25.6, "classical_barrier_to_nonradiative_capture_eV": 0.49, "emission_peak_if_radiative_eV": 1.84, "emission_width_at_300_K_eV": 0.86}}, "structure": {"cell": {"a": 6.574, "b": 8.697, "c": 7.038, "beta": 113.81}, "sites": [["Ca", "4e", 0, 0.3296, 0.25], ["Ti", "4a", 0, 0, 0], ["Si", "4e", 0, 0.681, 0.25], ["O", "4e", 0, 0.0702, 0.25], ["O", "8f", 0.1013, 0.2125, 0.6169], ["O", "8f", 0.1853, 0.4352, 0.9102]], "relaxed_in": "r²SCAN", "starting_structure": "a calculated one from the Materials Project"}, "ground_state": {"method": "r²SCAN", "program": "our DFT code", "energy_above_hull_meV_per_atom": 0, "magnetic_order": "none"}, "notes_on_the_results": {"notes": ["Aligned by the mean electrostatic potential, HSE06's valence-band top lies 0.75 eV below r²SCAN's, and its conduction-band bottom 0.48 eV above r²SCAN's, whose gap is 3.46 eV with the supercell's settings. Unless it is said below, a deep level stays put while those edges move, so its depth changes by that edge's shift.", "At a charge of −1, it has 4 O at 2.00 to 2.29 Å, where Ca had 7 O at 2.26 to 2.60 Å (of which 3 O are now 3.02 to 3.20 Å away), and lies 0.7 Å off the site. At a charge of 0, with one unpaired electron and 72% of the atoms' spin on one O, it has 4 O at 2.02 to 2.26 Å, where Ca had 7 O at 2.26 to 2.60 Å (of which 3 O are now 3.03 to 3.32 Å away), and lies 0.7 Å off the site. At a charge of +2, with one unpaired electron and 54% of the atoms' spin on one O, it has 4 O at 1.97 to 2.22 Å, where Ca had 7 O at 2.26 to 2.60 Å (of which 3 O are now 2.80 to 3.34 Å away), and lies 0.7 Å off the site, and one O atom has moved 1.7 Å off its site, and two O have formed a bond of 1.39 Å.", "At a charge of +1 it or the atoms near it can rearrange, but the best such structure that was found misses being stable by 0.14 eV where it comes nearest: it has 5 O at 1.95 to 2.70 Å, where Ca had 7 O at 2.26 to 2.60 Å (of which 2 O are now 2.73 to 3.02 Å away), and lies 0.4 Å off the site, and one O atom has moved 1.5 Å off its site, and two O have formed a bond of 1.48 Å.", "At a charge of 0 the defect can capture an electron from the conduction-band bottom, which frees 3.55 eV. The atoms then move, by 4.9 amu^½ Å in mass-weighted distance, and give 1.71 eV to phonons, so the emission peaks at 1.84 eV. Of that relaxation, 0.43 eV is the correction for the cell's size, mostly for the ions' polarisation beyond it. The motion and its forces are only those within the cell. By the forces that set off that motion, the phonons' mean energy is 67 meV, and so the Huang–Rhys factor is 26. That makes the band 0.80 eV wide at half its height in the cold, and 0.86 eV at 300 K. The two states' parabolas cross 0.49 eV up, which is the classical barrier to capture without light. Any error in HSE06's gap passes into these energies. Stiff modes rule the phonons' mean energy, so the Huang–Rhys factor is a lower bound. The electron is taken from its band's edge, though by this method it first traps itself in this crystal, by 0.60 eV, which would lower the zero-phonon line by as much. In our tests in GaN, this method's emission peaks were 0.15 to 0.9 eV too low.", "The closed shell at a charge of +1 came out unstable beside a stable open one, from whose structure it wasn't started. So a lower form or spin of it may have been missed, and its energy and levels aren't settled.", "These numbers aren't settled, and are only for information. The charges that came out stable are +2, 0 and −1. With the Fermi level at the valence-band top, the formation energy came out at 1.24 eV at a charge of +1. Counted from the valence-band top, the runs put the level (+2/0) at 0.84 eV.", "With the Fermi level at the valence-band top, the formation energy is 1.58 eV at a charge of +3. By these runs that charge is never stable, and in a larger cell the defect may not keep it.", "O₂ is taken as no richer than at 1000 K and 1 bar, and all else is at 0 K. With the Fermi level less than 1.61 eV below the conduction-band bottom its energy is below zero, so it would form until it had pushed the Fermi level back."]}, "run_times": {"this_property": ["Our DFT code, r²SCAN single point (16 atoms, 48 k-points): 8 s on 4 vCPUs (AMD EPYC).", "Our DFT code, HSE06 single point with band energies (16 atoms, 30 k-points, bands at 5 k-points): 61 s on 16 vCPUs (AMD EPYC).", "Our DFT code, r²SCAN single point with band energies (16 atoms, 120 k-points, bands at 4 k-points): 12 s on 4 vCPUs (AMD EPYC).", "Our DFT code, r²SCAN DFPT Γ-point phonons, permittivity and Born charges with their ground state (16 atoms, 48 k-points, further k-points of its own for the field's response): 27 s on 16 vCPUs (AMD EPYC).", "Our DFT code, r²SCAN DFPT Γ-point phonons with their ground state (16 atoms, 245 k-points): 56 s on 16 vCPUs (AMD EPYC).", "pydefect, finite-size charge corrections, 19 runs: 3 to 5 s each on 4 vCPUs (AMD EPYC), summing to 79 s.", "Its runs, timed or not, include those on the perfect crystal, and any on an element, but not those behind its hull of competing phases."]}}